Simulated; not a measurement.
{"formula": "FeNi15Cu4", "space_group": "P4/mmm", "property": "relaxed structure and formation energy", "method": {"name": "r²SCAN", "program": "dft", "known_error": "On magnetic metals in our tests, it missed measured formation enthalpies by 0.08 eV per atom and volumes by 2% on average. Its competing phases and elements may have used any of our builds. Put on one zero, their energies agreed within 0.13 meV per atom in nine of ten, but about one magnetic run in fifty ended in another state."}, "notes": ["A learned potential took the relaxation's first steps, and DFT finished it. No distortion of lower symmetry was looked for, except any that an order of spins or orbitals brings, so the crystal may be unstable against one.", "The hull is built from a list of measured and predicted phases of these elements, in the same method. Most of those were relaxed by a learned potential and then loosely by DFT, which in a few left the potential's cell as it was.", "In our tests the cohesive energies of 22 transition metals missed by 0.4 eV per atom on average, and a compound carries its elements' errors in proportion.", "The states at the Fermi level are averaged over about 0.1 eV.", "A label such as Ni1 counts that element's sites, in the structure's order.", "The formation energy is relative to ferromagnetic bcc Fe, ferromagnetic fcc Ni and fcc Cu.", "Our list of phases has no other structure of this formula, so none was compared.", "r²SCAN puts the magnetic metals Cr, Fe and Co too low in energy beside many of their compounds, so one that has been made can seem unstable, most of all where that element is among its competing phases. In our tests, the formation energies of CoSb, Co₂P, Zr₂Co, HfCo₂, FeGe, FeSi and Cr₃Si lay about 0.1 to 0.2 eV per atom above measured ones, but those of Pt's alloys with Cr or Fe (CrPt₃, FePt, FePt₃ and Fe₃Pt) lay about as far below.", "r²SCAN can give a metal moments that are too large, or that the real one lacks, and can choose the wrong order."], "caution": "Some of these results are doubtful; see the notes after them.", "values": {"formation_energy_eV_per_atom": 0.015, "energy_above_hull_meV_per_atom": 43, "cohesive_energy_eV_per_atom": 4.49, "band_gap_eV": 0.0, "states_at_fermi_level_per_eV_per_atom": 0.73, "unenhanced_sommerfeld_coefficient_mJ_per_K2_per_mol_of_atoms": 1.73, "density_g_per_cm3": 9.21, "volume_Å3_per_atom": 10.73, "magnetic_order": "ferromagnetic", "kind_of_order_is_decided_in_this_method": false, "net_moment_μB_per_formula_unit": 12.18, "dimensions_of_bonding": 3, "is_polar": false, "nearest_neighbours_Å": {"Fe–Ni": 2.47, "Ni–Cu": 2.47, "Ni–Ni": 2.47}, "neighbours": {"Fe": "12 Ni (8 at 2.47 and 4 at 2.48 Å) [cuboctahedron]", "Ni1": "8 Ni at 2.47 Å and 4 Fe at 2.48 Å [cuboctahedron]", "Ni2, Ni3, Ni4 and Ni6": "8 Ni at 2.47 to 2.48 Å and 4 Cu at 2.47 to 2.48 Å [cuboctahedron]", "Ni5": "2 Fe at 2.47 Å, 8 Ni (2 at 2.47 and 6 at 2.48 Å) and 2 Cu at 2.49 Å [cuboctahedron]", "Cu1 and Cu2": "12 Ni at 2.47 to 2.49 Å [cuboctahedron]"}, "shortest_distances_of_other_pairs_Å": {"Cu–Cu": 3.49, "Fe–Fe": 3.5, "Fe–Cu": 3.51}, "lowest_mixture_of_other_formulas": [{"formula": "FeNi8", "space_group": "I4/mmm", "share_of_atoms": 0.45, "formation_energy_eV_per_atom": -0.06, "structure_is_from": "Alexandria"}, {"formula": "Ni", "share_of_atoms": 0.35}, {"formula": "Cu", "share_of_atoms": 0.2}], "energy_above_that_mixture_meV_per_atom": 43}, "structure": {"cell": {"a": 3.503, "c": 17.484}, "sites": [["Fe", "1a", 0, 0, 0], ["Ni", "1c", 0.5, 0.5, 0], ["Ni", "2e", 0, 0.5, 0.5], ["Ni", "2h", 0.5, 0.5, 0.2], ["Ni", "2h", 0.5, 0.5, 0.4003], ["Ni", "4i", 0, 0.5, 0.0995], ["Ni", "4i", 0, 0.5, 0.3002], ["Cu", "2g", 0, 0, 0.2006], ["Cu", "2g", 0, 0, 0.3999]], "relaxed_in": "r²SCAN", "before_relaxation": {"source": "a calculated one from the Alexandria database", "space_group": "P4/mmm", "cell": {"a": 3.548, "c": 17.619}, "sites": [["Fe", "1a", 0, 0, 0], ["Ni", "1c", 0.5, 0.5, 0], ["Ni", "2e", 0, 0.5, 0.5], ["Ni", "2h", 0.5, 0.5, 0.1996], ["Ni", "2h", 0.5, 0.5, 0.4], ["Ni", "4i", 0, 0.5, 0.0989], ["Ni", "4i", 0, 0.5, 0.2999], ["Cu", "2g", 0, 0, 0.2], ["Cu", "2g", 0, 0, 0.3998]]}}, "notes_on_the_results": {"notes": ["The magnetic order is undecided, since the lowest states are too close to rank with confidence."]}, "run_times": {"relaxation_and_ground_state": ["The learned potential PET-OMat, first guess at the structure, which DFT may not use (20 atoms): 10 s on 4 vCPUs (AMD EPYC).", "r²SCAN single point, 5 runs (20 atoms): from 18 s (144 k-points, light settings) to 54 s (144 k-points, spin-polarised, light settings) on 4 vCPUs (Intel Xeon), summing to 3.2 min.", "r²SCAN single point, 13 runs (spin-polarised): from 14 s (20 atoms, 196 k-points, light settings) to 11 min (80 atoms, 98 k-points, light settings) on 16 vCPUs (Intel Xeon), summing to 28 min.", "r²SCAN relaxation, 3 runs (spin-polarised): from 41 s (20 atoms, 256 k-points, 4 steps) to 6.7 min (40 atoms, 288 k-points, 9 steps) on 16 vCPUs (Intel Xeon), summing to 9.3 min.", "r²SCAN relaxation (40 atoms, 128 k-points, spin-polarised, 6 steps): 41 min on 32 vCPUs (Intel Xeon).", "r²SCAN single point, 2 runs (40 atoms, 288 k-points, spin-polarised): 18 to 22 min each on 32 vCPUs (Intel Xeon).", "r²SCAN relaxation, out of memory (40 atoms, 288 k-points, spin-polarised): 9 s on 32 vCPUs (Intel Xeon).", "r²SCAN single point with band energies (20 atoms, 1,024 k-points, bands at 130 k-points, spin-polarised): 98 s on 16 vCPUs (Intel Xeon).", "Together these used 54 vCPU-hours."]}}